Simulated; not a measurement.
{"formula": "GaPO4", "space_group": "P3_121", "property": "vacancy", "of": {"defect": "O vacancy", "site": ["O", "6c", 0.0886, 0.6808, 0.2746], "charge": 0}, "method": {"name": "r²SCAN supercell, relaxed in a fixed cell", "program": "dft", "known_error": "In 25 pure metals the vacancy's energy was 0.3 eV from the measured one on average and up to 1.1 eV off, and O's in twelve oxides 0.8 eV and up to 1.9; no alloy or metallic compound was checked, and of magnetic compounds only two oxides, whose O vacancies were 0.3 and 0.9 eV too high."}, "notes": ["It is in a supercell of 126 atoms that repeats every 12.1 Å.", "In the compound the chemical potential of O is at most its element's, and wherever it is lower, the vacancy costs less by as much.", "Only the neutral defect was calculated, though in a crystal with a gap a charged one may cost less.", "An element's sites are numbered in the order in which the structure lists them.", "The remaining notes are on the crystal's structure and ground state.", "The gap in r²SCAN is typically 20 to 30% too narrow, by our tests."], "values": {"formation_energy_with_its_atom_put_in_its_element_eV": 4.17, "the_same_with_no_atom_moved_eV": 5.29, "element_as": "O₂ molecules", "change_of_net_moment_muB": 0.0}, "structure": {"cell": {"a": 4.904, "c": 11.082}, "sites": [["Ga", "3a", 0.4561, 0, "1/3"], ["P", "3b", 0.4559, 0, "5/6"], ["O", "6c", 0.0886, 0.6808, 0.2746], ["O", "6c", 0.1343, 0.7259, 0.7951]], "relaxed_in": "r²SCAN", "starting_structure": "a measured one from the Crystallography Open Database"}, "ground_state": {"method": "r²SCAN", "program": "dft", "energy_above_hull_meV_per_atom": 0, "magnetic_order": "none"}, "notes_on_the_results": {"notes": ["Of the sites that DFT relaxed, the cheapest is O1.", "Relaxing moves the nearest atoms: 1 P by 0.32 Å inwards; 1 Ga by 0.31 Å inwards. The distances that shorten by 0.4 Å or more, to under 3.6 Å, are 1 Ga–P from 3.09 to 2.40 Å, 1 Ga–O from 3.88 to 3.26 Å and 1 Ga–O from 4.20 to 3.42 Å.", "The crystal's gap in r²SCAN is 5.41 eV, and the vacancy leaves 2.0 electrons in it, about 0.4 eV above the valence band.", "A learned potential (PET-OMat) gave DFT its first guesses, and found no other low minimum by pushing the atoms around this vacancy. From the undistorted crystal, DFT reached the same energy. Also relaxed: O2, 0.08 eV higher (its largest move is Ga's 0.47 Å, its shortest new contact is Ga–P at 2.41 Å and its highest filled level lies about 0.4 eV above the valence band)."]}, "run_times": {"this_property": ["The learned potential PET-OMat, relaxations of a supercell with a vacancy (125 atoms, 2 defect positions): 2.3 min on 16 vCPUs (Intel Xeon).", "r²SCAN relaxation in a fixed cell, 5 runs (4 k-points): from 49 s (125 atoms, 6 steps) to 66 s (125 atoms, 8 steps) on 16 vCPUs (AMD EPYC), summing to 4.6 min.", "r²SCAN single point, 13 runs: from 10 s (18 atoms, 84 k-points) to 76 s (125 atoms, 12 k-points) on 16 vCPUs, summing to 11 min.", "r²SCAN single point (18 atoms, 28 k-points): 14 s on 4 vCPUs (AMD EPYC).", "Together these used 4.8 vCPU-hours.", "Its runs, timed or not, include those on the perfect crystal, but not any shared ones behind its element's energy."]}}